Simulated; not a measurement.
{"formula": "Dy2O3", "space_group": "Ia-3", "property": "a dopant's or impurity's charge states, levels and formation energy", "of": {"defect": "Ta on Dy's site", "site": ["Dy", "24d", 0.2823, 0, 0.25]}, "series": ["Guests on Dy's site in Dy2O3 (Ia-3)", "Ta on Dy's site in different crystals"], "results": {"r²SCAN": {"method": {"name": "r²SCAN supercell at one k-point, searched from several starting structures in PBEsol, corrected for its size, and set against HSE06's band edges, with the energies of the states that are stable or nearly so from a larger supercell of 160 atoms", "program": "VASP 6.6.1 for the supercells and the alignment of the band edges, and our DFT code for the host's permittivities, gap in HSE06 and competing phases, with our own scripts for the search, the relaxations and the size correction", "known_error": "As it's run here, against 33 measured levels of 4d and 5d metals on a site (21 in Si or Ge), this method was 0.18 eV off on average, or 14% of the gap (35% at worst), and mostly too high, where guessing mid-gap is 26% off. Any that it didn't find in the gap (5) count as at its edge. That passed our mark. The tests of the method as it's run here weren't blind: the calculation, and our rules for which values count, were refined after results on those cases had been seen, though nothing was fitted to them. Formation energies were checked only for 8 interstitial 3d metals in Si, and were 0.43 eV (16%) from measured ones on average, and mostly too low.", "formation_energies": "They are VASP's, all lowered by 0.29 eV, which is our DFT code's difference from it on single points at a charge of +2, each with its own elements. That is because VASP's PAW files here are lighter. For these runs in our DFT code, VASP's structures were stretched evenly by 0.67% in length, to its own lattice for this crystal."}, "values": {"host_band_gap_in_HSE06_eV": 5.45, "stable_charges": [2, 1, 0, -1], "transition_levels": [{"charges": "+2/+1", "above_valence_band_eV": 4.6, "below_conduction_band_eV": 0.85}, {"charges": "+1/0", "above_valence_band_eV": 4.63, "below_conduction_band_eV": 0.82}, {"charges": "0/-1", "above_valence_band_eV": 5.13, "below_conduction_band_eV": 0.33}], "formation_energy_with_fermi_level_at_valence_band_top_eV": {"+2": -7.0, "+1": -2.4, "0": 2.23, "-1": 7.36, "-2": 13.02}, "formation_energy_with_fermi_level_in_mid_gap_eV": -1.55, "growth_for_these_energies": {"favours_the_defect": "most", "chemical_potentials_from_elements_at_0_K_eV": {"Ta": 0.0, "Dy": -2.35}, "in_equilibrium_with": ["elemental Ta", "solid Dy₃TaO₇ from the Materials Project"]}, "unpaired_electrons_outside_4f_shells": {"+2": 0, "+1": 1, "0": 0, "-1": 1}, "capture_of_a_carrier": {"charge_before": 1, "captures": "hole", "zero_phonon_line_eV": 4.6, "relaxation_energy_eV": 1.03, "mean_phonon_energy_meV": 70, "huang_rhys_factor": 14.7, "classical_barrier_to_nonradiative_capture_eV": 3.11, "emission_peak_if_radiative_eV": 3.58, "emission_width_at_300_K_eV": 0.68}}, "bader_charges": {"method": "Bader's partition of r²SCAN's density in our DFT code, on VASP's structures and spins, in units of e. They are usually much smaller than formal charges. For these runs in our DFT code, VASP's structures were stretched evenly by 0.67% in length, to its own lattice for this crystal.", "by_the_cell's_charge": {"+2": {"guest": 2.99, "atom_that_it_replaces": 2.16, "nearest_neighbours": [{"element": "O", "count": 6, "mean_charge": -1.38, "in_the_perfect_crystal": -1.44}]}, "+1": {"guest": 2.57, "atom_that_it_replaces": 2.16, "nearest_neighbours": [{"element": "O", "count": 6, "mean_charge": -1.41, "in_the_perfect_crystal": -1.44}]}, "0": {"guest": 2.04, "atom_that_it_replaces": 2.16, "nearest_neighbours": [{"element": "O", "count": 5, "mean_charge": -1.4, "in_the_perfect_crystal": -1.44}]}, "−1": {"guest": 1.62, "atom_that_it_replaces": 2.16, "nearest_neighbours": [{"element": "O", "count": 5, "mean_charge": -1.42, "in_the_perfect_crystal": -1.44}]}}}, "second_code": {"method": "Our DFT code repeated the stable states in r²SCAN as single points on VASP's structures and spins, with its own PAW files and its own energies of the elements. It then searched each for a lower electronic state, with the spin free and the atoms held. The structures, the band edges, any change in a larger supercell and any hydrogen-like estimate are taken from the first calculation, so those aren't checked. For these runs in our DFT code, VASP's structures were stretched evenly by 0.67% in length, to its own lattice for this crystal.", "levels_above_valence_band": {"(+2/+1)": {"VASP_eV": 4.6, "dft_eV": 4.62, "difference_as_percent_of_the_gap": 0.3}, "(+1/0)": {"VASP_eV": 4.63, "dft_eV": 4.6, "difference_as_percent_of_the_gap": -0.6}, "(0/−1)": {"VASP_eV": 5.13, "dft_eV": 5.09, "difference_as_percent_of_the_gap": -0.7}}, "formation_energy_from_the_elements_in_mid_gap": {"dft_eV": 0.8, "difference_as_percent": -27.0}, "search_by_charge": {"+2": "It found no state more than 0.05 eV lower.", "+1": "It found no state more than 0.05 eV lower.", "0": "It found no state more than 0.05 eV lower.", "−1": "It found no state more than 0.05 eV lower."}}, "g0w0": {"method": "Our DFT code ran G₀W₀ from r²SCAN, without spin–orbit coupling, on the host's own cell, with a k-mesh of 2×2×2, and on the defect's closed shells, with the supercell's 80 sites and one k-point. A closed shell's quasiparticle gives the level with the atoms held, and our own code corrects that for the cell's size, taking its charge as a point. VASP's energy of the relaxation that follows is added where an electron leaves, and subtracted where one arrives. A level that takes several electrons at once is the mean of its steps. These levels weren't converged in the cell's size or checked against measurements, and a d or f level can depend strongly on the functional from which G₀W₀ starts.", "host's_gap_eV": 5.9, "levels": {"(+2/+1)": {"r²SCAN's_level_as_percent_of_HSE06's_gap": 84, "G₀W₀'s_level_above_its_valence_band_eV": 4.86, "as_percent_of_its_gap": 82, "steps": [{"from_charge": 2, "to_charge": 1, "G₀W₀'s_level_with_the_atoms_held_eV": 5.61, "r²SCAN's_relaxation_energy_eV": 0.71, "change_in_a_larger_supercell_eV": -0.04}]}, "(+1/0)": {"r²SCAN's_level_as_percent_of_HSE06's_gap": 85, "G₀W₀'s_level_above_its_valence_band_eV": 4.79, "as_percent_of_its_gap": 81, "steps": [{"from_charge": 0, "to_charge": 1, "G₀W₀'s_level_with_the_atoms_held_eV": 3.31, "r²SCAN's_relaxation_energy_eV": 1.45, "change_in_a_larger_supercell_eV": 0.03}]}, "(0/−1)": {"r²SCAN's_level_as_percent_of_HSE06's_gap": 94, "G₀W₀'s_level_above_its_valence_band_eV": 5.41, "as_percent_of_its_gap": 92, "steps": [{"from_charge": 0, "to_charge": -1, "G₀W₀'s_level_with_the_atoms_held_eV": 6.14, "r²SCAN's_relaxation_energy_eV": 0.74, "change_in_a_larger_supercell_eV": 0.01}]}}}}, "HSE06": {"method": {"name": "HSE06 supercell at one k-point, with the atoms relaxed from where r²SCAN left them after a search in PBEsol, and corrected for its size, with r²SCAN's changes of energy in a larger supercell of 160 atoms", "program": "Our DFT code, after the semilocal runs in VASP 6.6.1, with our own scripts for the search, the relaxations and the size correction", "known_error": "As it's run here, against 33 measured levels of 4d and 5d metals on a site (21 in Si or Ge), this method was 0.12 eV off on average, or 10% of the gap (32% at worst), and mostly too high, where guessing mid-gap is 26% off. Any that it didn't find in the gap (6) count as at its edge. That passed our mark. The tests of the method as it's run here weren't blind: the calculation, and our rules for which values count, were refined after results on those cases had been seen, though nothing was fitted to them."}, "values": {"host_band_gap_eV": 5.46, "stable_charges": [2, 1, 0, -1], "transition_levels": [{"charges": "+2/+1", "above_valence_band_eV": 4.63, "below_conduction_band_eV": 0.83}, {"charges": "+1/0", "above_valence_band_eV": 4.74, "below_conduction_band_eV": 0.72}, {"charges": "0/-1", "above_valence_band_eV": 5.17, "below_conduction_band_eV": 0.29}], "capture_of_a_carrier": {"charge_before": 1, "captures": "hole", "zero_phonon_line_eV": 4.63, "relaxation_energy_eV": 1.05, "mean_phonon_energy_meV": 73, "huang_rhys_factor": 14.5, "classical_barrier_to_nonradiative_capture_eV": 3.04, "emission_peak_if_radiative_eV": 3.58, "emission_width_at_300_K_eV": 0.69}}}, "DD-RSH-CAM": {"method": {"name": "DD-RSH-CAM supercell at one k-point, with the atoms relaxed from where r²SCAN left them after a search in PBEsol, and corrected for its size, with r²SCAN's changes of energy in a larger supercell of 160 atoms", "program": "Our DFT code, after the semilocal runs in VASP 6.6.1, with our own scripts for the search, the relaxations and the size correction", "known_error": "As it's run here, against 31 measured levels of 4d and 5d metals on a site (21 in Si or Ge), this method was 0.17 eV off on average, or 13% of the gap (32% at worst), and mostly too high, where guessing mid-gap is 25% off. Any that it didn't find in the gap (6) count as at its edge. That passed our mark. It gave no value for 2 more. The tests of the method as it's run here weren't blind: the calculation, and our rules for which values count, were refined after results on those cases had been seen, though nothing was fitted to them."}, "values": {"host_band_gap_eV": 6.73, "stable_charges": [2, 1, 0, -1], "transition_levels": [{"charges": "+2/+1", "above_valence_band_eV": 5.57, "below_conduction_band_eV": 1.16}, {"charges": "+1/0", "above_valence_band_eV": 5.76, "below_conduction_band_eV": 0.97}, {"charges": "0/-1", "above_valence_band_eV": 6.16, "below_conduction_band_eV": 0.57}], "capture_of_a_carrier": {"charge_before": 1, "captures": "hole", "zero_phonon_line_eV": 5.57, "relaxation_energy_eV": 1.15, "mean_phonon_energy_meV": 75, "huang_rhys_factor": 15.3, "classical_barrier_to_nonradiative_capture_eV": 4.26, "emission_peak_if_radiative_eV": 4.42, "emission_width_at_300_K_eV": 0.73}}}}, "formation_energy_from_the_elements_in_mid_gap": {"about": "The guest comes from its element at 0 K, and any atom that it replaces returns to its own, so no compound limits their chemical potentials. The Fermi level is in the middle of HSE06's gap, and each method has its own lowest charge there. The elements have r²SCAN's structures and magnetic orders in each method, but for weak moments and moves worth under 0.05 eV, and any change that r²SCAN found in a larger supercell is added in each. Unless it's noted otherwise, the r²SCAN and rev-vdW-DF2 values are VASP's, shifted by our DFT code's difference from it on single points in r²SCAN. The HSE06 value comes from the same code and supercells as its levels, with no dispersion forces. The rev-vdW-DF2 value comes from single points in VASP on r²SCAN's structures and spins, at each charge within 0.5 eV of the lowest in r²SCAN. HSE06's and rev-vdW-DF2's formation energies haven't been checked against measurements. The shift of VASP's values is 0.29 eV downwards. The 4f electrons of Dy are held in the core, in the metal too, which may move all these values alike by some tenths of an eV.", "r²SCAN": {"program": "VASP, shifted towards our DFT code", "charge": 2, "energy_eV": 0.8}, "HSE06": {"no_value": "It isn't settled in this method."}, "rev-vdW-DF2": {"program": "VASP, shifted towards our DFT code", "charge": 2, "energy_eV": 0.89}, "agreement": {"on_the_sign": "they agree", "spread_eV": 0.09, "spread_as_percent_of_the_mean_size": 11}}, "explaining_quantities": {"about": "These are for the first supercell, and the charges that came out stable, except those whose energy is only an estimate. Each functional relaxes from the last one's structure, and stops once it's predicted to gain under 8 meV more (16 in r²SCAN, after its first step), so distances may be a few hundredths of an Å off its own minimum, or still the last one's. One k-point can split bonds that should be equal, by as much as 6% for a soft centre in a narrow gap, and so a splitting of that size doesn't show a real distortion. A guest's move off its site may be false too. Orbitals are Kohn–Sham ones at the supercell's one k-point, which misses the band edges, and count from that functional's own valence-band top with no correction for the cell's charge, so they aren't transition levels. The nearest atoms needn't all be bonded.", "host_band_edges_on_r²SCAN's_structure_with_the_mean_potentials_aligned": {"r²SCAN": {"valence_band_top_eV": 0.0, "conduction_band_bottom_eV": 4.52}, "HSE06": {"valence_band_top_eV": -0.75, "conduction_band_bottom_eV": 4.7}}, "host_static_permittivity_in_r²SCAN_principal_values": [12.7, 12.7, 12.7], "r²SCAN": {"moments_and_shares": "within VASP's atomic spheres", "nearest_atoms_of_the_replaced_atom_Å": {"O": [2.25, 2.25, 2.26, 2.26, 2.34, 2.34]}, "by_charge": {"+2": {"no_atom_moved_in_this_functional": true, "nearest_atoms_Å": {"O": [1.99, 1.99, 2.0, 2.0, 2.12, 2.12]}, "guest_off_its_site_Å": 0.03, "largest_move_of_a_host_atom_Å": 0.28, "the_cell's_moment_μB": 0, "highest_filled_orbital": {"eV": -0.07, "percent_on_the_guest": 0}, "lowest_empty_orbital": {"eV": 4.48, "percent_on_the_guest": 65}}, "+1": {"nearest_atoms_Å": {"O": [2.01, 2.01, 2.09, 2.09, 2.23, 2.23]}, "guest_off_its_site_Å": 0.05, "largest_move_of_a_host_atom_Å": 0.27, "the_cell's_moment_μB": 1, "moment_on_the_guest_μB": 0.64, "highest_filled_orbital": {"eV": 3.96, "percent_on_the_guest": 70}, "lowest_empty_orbital": {"eV": 4.79, "percent_on_the_guest": 42}}, "0": {"nearest_atoms_Å": {"O": [1.98, 1.98, 2.03, 2.1, 2.3, 3.13]}, "guest_off_its_site_Å": 0.54, "largest_move_of_a_host_atom_Å": 0.35, "the_cell's_moment_μB": 0, "highest_filled_orbital": {"eV": 3.0, "percent_on_the_guest": 52}, "lowest_empty_orbital": {"eV": 4.62, "percent_on_the_guest": 58}}, "-1": {"nearest_atoms_Å": {"O": [1.98, 2.06, 2.07, 2.22, 2.41, 3.23]}, "guest_off_its_site_Å": 0.62, "largest_move_of_a_host_atom_Å": 0.36, "the_cell's_moment_μB": 1, "moment_on_the_guest_μB": 0.5, "highest_filled_orbital": {"eV": 3.81, "percent_on_the_guest": 61}, "lowest_empty_orbital": {"eV": 4.88, "percent_on_the_guest": 18}}}}, "HSE06": {"moments_and_shares": "Hirshfeld's and Voronoi's, in our DFT code", "nearest_atoms_of_the_replaced_atom_Å": {"O": [2.25, 2.25, 2.26, 2.26, 2.34, 2.34]}, "by_charge": {"+2": {"nearest_atoms_Å": {"O": [1.97, 1.97, 1.99, 1.99, 2.1, 2.1]}, "guest_off_its_site_Å": 0.02, "largest_move_of_a_host_atom_Å": 0.3, "the_cell's_moment_μB": 0, "highest_filled_orbital": {"eV": -0.08, "percent_on_the_guest": 0}, "lowest_empty_orbital": {"eV": 5.69, "percent_on_the_guest": 30}}, "+1": {"nearest_atoms_Å": {"O": [2.0, 2.0, 2.08, 2.08, 2.22, 2.22]}, "guest_off_its_site_Å": 0.04, "largest_move_of_a_host_atom_Å": 0.29, "the_cell's_moment_μB": 1, "moment_on_the_guest_μB": 0.69, "highest_filled_orbital": {"eV": 4.29, "percent_on_the_guest": 58}, "lowest_empty_orbital": {"eV": 5.82, "percent_on_the_guest": 3}}, "0": {"nearest_atoms_Å": {"O": [1.96, 1.96, 2.01, 2.08, 2.29, 3.09]}, "guest_off_its_site_Å": 0.53, "largest_move_of_a_host_atom_Å": 0.36, "the_cell's_moment_μB": 0, "highest_filled_orbital": {"eV": 3.44, "percent_on_the_guest": 44}, "lowest_empty_orbital": {"eV": 5.76, "percent_on_the_guest": 29}}, "-1": {"nearest_atoms_Å": {"O": [1.95, 2.04, 2.05, 2.21, 2.41, 3.16]}, "guest_off_its_site_Å": 0.6, "largest_move_of_a_host_atom_Å": 0.32, "the_cell's_moment_μB": 1, "moment_on_the_guest_μB": 0.61, "highest_filled_orbital": {"eV": 4.3, "percent_on_the_guest": 52}, "lowest_empty_orbital": {"eV": 5.87, "percent_on_the_guest": 6}}}}, "DD-RSH-CAM": {"moments_and_shares": "Hirshfeld's and Voronoi's, in our DFT code", "nearest_atoms_of_the_replaced_atom_Å": {"O": [2.25, 2.25, 2.26, 2.26, 2.34, 2.34]}, "by_charge": {"+2": {"nearest_atoms_Å": {"O": [1.96, 1.96, 1.98, 1.98, 2.09, 2.09]}, "guest_off_its_site_Å": 0.02, "largest_move_of_a_host_atom_Å": 0.31, "the_cell's_moment_μB": 0, "highest_filled_orbital": {"eV": -0.08, "percent_on_the_guest": 0}, "lowest_empty_orbital": {"eV": 7.07, "percent_on_the_guest": 6}}, "+1": {"nearest_atoms_Å": {"O": [1.99, 1.99, 2.07, 2.07, 2.21, 2.21]}, "guest_off_its_site_Å": 0.04, "largest_move_of_a_host_atom_Å": 0.3, "the_cell's_moment_μB": 1, "moment_on_the_guest_μB": 0.72, "highest_filled_orbital": {"eV": 4.56, "percent_on_the_guest": 60}, "lowest_empty_orbital": {"eV": 7.12, "percent_on_the_guest": 1}}, "0": {"nearest_atoms_Å": {"O": [1.95, 1.95, 2.0, 2.07, 2.28, 3.11]}, "guest_off_its_site_Å": 0.54, "largest_move_of_a_host_atom_Å": 0.38, "the_cell's_moment_μB": 0, "highest_filled_orbital": {"eV": 3.89, "percent_on_the_guest": 45}, "lowest_empty_orbital": {"eV": 7.15, "percent_on_the_guest": 10}}, "-1": {"nearest_atoms_Å": {"O": [1.94, 2.04, 2.04, 2.2, 2.4, 3.16]}, "guest_off_its_site_Å": 0.59, "largest_move_of_a_host_atom_Å": 0.33, "the_cell's_moment_μB": 1, "moment_on_the_guest_μB": 0.66, "highest_filled_orbital": {"eV": 4.68, "percent_on_the_guest": 55}, "lowest_empty_orbital": {"eV": 7.2, "percent_on_the_guest": 3}}}}}, "structure": {"host": {"relaxed_in": "r²SCAN", "relaxed_by": "VASP 6.6.1", "cell": {"a": 10.599}, "sites": [["Dy", "8a", 0, 0, 0], ["Dy", "24d", 0.2823, 0, 0.25], ["O", "48e", 0.0986, 0.1412, 0.6295]], "starting_structure": "a calculated one from the Materials Project"}, "defect_in_r²SCAN": {"supercell_vectors_Å": [[0.0, 0.0, -10.599], [0.0, 10.599, 0.0], [10.599, 0.0, 0.0]], "the_16_nearest_atoms_from_the_guest_by_charge_Å": {"+2": [["O", 0.61, 1.25, -1.42], ["O", 0.6, -1.26, 1.42], ["O", -1.49, -0.9, -1.0], ["O", -1.49, 0.9, 1.0], ["O", 1.16, 1.34, 1.17], ["O", 1.16, -1.34, -1.16], ["Dy", -0.36, 2.29, 2.64], ["Dy", -0.36, -2.29, -2.64], ["Dy", 2.31, 0.01, -2.67], ["Dy", 2.29, 2.66, -0.33], ["Dy", 2.31, -0.01, 2.67], ["Dy", 2.29, -2.67, 0.33], ["O", 3.63, 1.05, -1.15], ["O", 3.63, -1.06, 1.16], ["Dy", -3.01, 0.05, -2.65], ["Dy", -3.02, -0.05, 2.65]], "+1": [["O", 0.56, -1.27, 1.45], ["O", 0.56, 1.28, -1.45], ["O", -1.53, -0.97, -1.06], ["O", -1.53, 0.97, 1.05], ["O", 1.17, -1.43, -1.24], ["O", 1.17, 1.43, 1.24], ["Dy", 2.27, 0.01, 2.64], ["Dy", 2.27, -0.01, -2.64], ["Dy", 2.25, -2.64, 0.31], ["Dy", 2.25, 2.64, -0.32], ["Dy", -0.38, 2.3, 2.65], ["Dy", -0.38, -2.3, -2.65], ["O", 3.61, -1.05, 1.15], ["O", 3.61, 1.05, -1.15], ["Dy", -3.01, 0.04, -2.64], ["Dy", -3.02, -0.03, 2.63]], "0": [["O", -1.28, -1.32, -0.73], ["O", -1.3, 0.5, 1.41], ["O", 1.14, 0.97, -1.37], ["O", 1.3, 0.97, 1.33], ["O", 1.36, -1.64, -0.87], ["O", 1.21, -1.91, 2.17], ["Dy", -0.2, 2.57, -2.26], ["Dy", 2.58, 2.28, -0.08], ["Dy", -0.09, 1.9, 2.93], ["Dy", -2.67, 2.22, 0.57], ["Dy", 2.62, -0.4, -2.35], ["Dy", -0.06, -2.66, -2.34], ["Dy", -2.69, -0.27, -2.32], ["O", -1.23, 1.01, -3.5], ["Dy", 2.55, -0.42, 2.91], ["Dy", 2.48, -2.96, 0.67]], "-1": [["O", -1.26, 0.38, 1.48], ["O", -1.26, -1.46, -0.73], ["O", 1.22, 0.91, -1.4], ["O", 1.44, 0.92, 1.42], ["O", 1.44, -1.73, -0.85], ["O", 1.26, -1.99, 2.2], ["Dy", -0.17, 2.47, -2.19], ["Dy", -2.58, 2.13, 0.58], ["Dy", 2.59, 2.2, -0.05], ["Dy", -2.57, -0.32, -2.24], ["Dy", -0.03, 1.82, 2.93], ["Dy", 2.66, -0.48, -2.32], ["Dy", -0.02, -2.72, -2.3], ["O", -1.18, 0.95, -3.51], ["Dy", 2.59, -0.48, 2.92], ["Dy", 2.52, -3.03, 0.69]]}}}, "notes": {"on all the methods": ["Charges from +2 to −2 were calculated, in a supercell of 80 atoms whose images lie 10.6 Å apart. There, at one mean-value k-point, away from Γ, VASP relaxed 99 defect structures with PBEsol, and then, with r²SCAN, the best at each charge that the defect held. A relaxation stops, often at its first step in the second functional, once it is predicted to gain under 4 meV more in the first or 8 meV in the second (16 after its first step), and that gain is counted. One that runs out of steps may have up to 50 meV left. The size correction (after Kumagai and Oba) uses a static permittivity of 12.7. Of the structures in PBEsol, 52 began from random distortions on the reported site, at charges of +2, +1, 0, −1 and −2. Where PBEsol left other forms near the best there, the lowest few were relaxed in r²SCAN too. Last, eight in PBEsol began from the best structure of a nearby charge. That stage found no clearly lower state that is counted. Since the first supercell's size can decide between close structures, one more of them, at a charge of −1, was relaxed in r²SCAN in a larger one too. No clearly lower state came of that. Each of two sites of Dy had its own search through the charges. The numbers here are for the site Dy2, on which the defect costs least in r²SCAN, to within 0.05 eV, at a charge of 0.", "The levels on the other site are only for information, and are from r²SCAN's energies in the first supercell, counted from HSE06's valence-band top. On Dy1 it costs 0.09 eV more in mid-gap, and has (+2/+1) at 4.27 eV; (+1/0) at 5.10 eV.", "Only the nearest neighbours are listed, so longer bonds may be left out.", "An element's sites are numbered in the order in which the structure lists them.", "Every value leaves out spin–orbit coupling, which in r²SCAN narrows the host's gap by 0.02 eV (0%). It is strong in the 5d shell of Ta, so any level or spin that involves that shell is less sure.", "The host was relaxed with its symmetry kept. On a coarser k-mesh that both codes took, VASP's gap with the supercell's PAW files differs from our DFT code's in HSE06 by +0.041 eV (+0.7%), and in DD-RSH-CAM by +0.044 eV (+0.7%). The conduction-band bottom is set by our DFT code's gap, so depths below it from VASP's cells would change by as much against VASP's own.", "DD-RSH-CAM's share of exact exchange comes from the electronic permittivity in r²SCAN, and wasn't made self-consistent. Fitted to the screening in the random-phase approximation on r²SCAN's bands, its inverse range is 1.41 Å⁻¹.", "The search can still miss a lower structure. In 91 settled defects of a random sample, twelve further random starting structures at each charge that they held lowered the least energy at some Fermi level by over 0.1 eV in 11, in r²SCAN's first supercell. The median of those falls was 0.4 eV (17% of the gap), and the largest 1.9 eV. Counting unstable charges too, 27 of 424 states fell by over 0.1 eV. This record's values include no such further random structures.", "Our DFT code ran the hybrids, and any G₀W₀, on VASP's lattice, where its own r²SCAN has this crystal under a pressure of 3.3 GPa. ", "To scale any error here, 0.1 eV is 1.8% of this crystal's gap in HSE06. The tests and other runs of ours that the methods' notes cite mostly used earlier builds of the programs."], "on r²SCAN": ["Aligned by the mean electrostatic potential, HSE06's valence-band top lies 0.75 eV below r²SCAN's, and its conduction-band bottom 0.18 eV above r²SCAN's, whose gap is 4.52 eV with the supercell's settings. The 4f electrons of Dy are held in the core, so any band edge, level or trapping that they would bring is left out. Unless it is said below, a deep level stays put while those edges move, so its depth changes by that edge's shift.", "With r²SCAN, VASP also relaxed the states that are stable or nearly so in a larger supercell, of 160 atoms whose images lie 15.0 Å apart, and corrected them likewise. That changed their energies by +0.05 eV at +2, +0.01 eV at +1, +0.04 eV at 0, +0.05 eV at −1 and +0.10 eV at −2. The results include those changes, while the structures and the relaxation that follows a capture are the first cell's. Any other charge takes the change of the nearest one that was repeated. Counting from the valence-band top, the first cell alone gave (+2/0) at 4.62 eV; (0/−1) at 5.12 eV.", "At a charge of +2, it has 6 O at 1.99 to 2.12 Å, where Dy had 6 O at 2.25 to 2.34 Å. At a charge of +1, with one unpaired electron and 82% of the atoms' spin on one Ta, it has 6 O at 2.01 to 2.23 Å, where Dy had 6 O at 2.25 to 2.34 Å. At a charge of 0, it has 5 O at 1.98 to 2.30 Å, where Dy had 6 O at 2.25 to 2.34 Å (of which 1 O is now 3.13 Å away), and lies 0.5 Å off the site. At a charge of −1, with one unpaired electron and 71% of the atoms' spin on one Ta, it has 5 O at 1.98 to 2.41 Å, where Dy had 6 O at 2.25 to 2.34 Å (of which 1 O is now 3.23 Å away), and lies 0.6 Å off the site.", "At a charge of +1 the defect can capture a hole from the valence-band top, which frees 4.60 eV. The atoms then move, by 1.7 amu^½ Å in mass-weighted distance, and give 1.03 eV to phonons, so the emission peaks at 3.58 eV. Of that relaxation, 0.35 eV is the correction for the cell's size, mostly for the ions' polarisation beyond it. The motion and its forces are only those within the cell. By the forces that set off that motion, the phonons' mean energy is 70 meV, and so the Huang–Rhys factor is 15. That makes the band 0.63 eV wide at half its height in the cold, and 0.68 eV at 300 K. The two states' parabolas cross 3.1 eV up, which is the classical barrier to capture without light. Any error in HSE06's gap passes into these energies. Stiff modes rule the phonons' mean energy, so the Huang–Rhys factor is a lower bound. This isn't the light of a transition within Ta's own d or f shells, which wasn't calculated. The hole is taken from its band's edge, though by this method it first traps itself in this crystal, by 0.48 eV, which would lower the zero-phonon line by as much. In our tests of an earlier version of this method in GaN, emission peaks were 0.15 to 0.9 eV too low, or 4 to 26% of its gap.", "Where Ta has a partly filled d or f shell, its levels are less sure, since r²SCAN misplaces such a shell.", "O₂ is taken as no richer than at 1000 K and 1 bar, and all else is at 0 K. With the Fermi level less than 3.50 eV above the valence-band top its energy is below zero, so it would form until it had pushed the Fermi level back.", "The charge +1 is stable by only 0.01 eV, which is within this method's error, so it may not be stable at all. HSE06 often makes so wide a gap too narrow, by a few tenths of an eV or, in the widest, by over 2 eV, so levels may lie further from one edge or both than is given, and one just inside the true gap may be missed. The edges' error also passes into the formation energies of charged states, and of those with a shallow or localised carrier.", "The chemical potentials rest on energies at 0 K in r²SCAN, by our DFT code, of the elements, the host and any competing phases, each relaxed within its symmetry and searched for lower magnetic states in small cells. Those phases were picked from lists of known and predicted crystals by earlier calculations and learned potentials' estimates, so one may have been missed. Unmeasured cells that seem to be only the host with a little of the guest weren't counted.", "In our DFT code's runs too the 4f electrons of Dy were held in the core, which can put a potential that is counted from the metal some tenths of an eV off."], "on HSE06": ["Our DFT code then relaxed the perfect cell and six of the defect's structures in HSE06, on the same lattice. The perfect cell's atoms hardly moved. The valence-band top and the gap of 5.46 eV are HSE06's by our DFT code for the crystal's own cell, whose atoms were relaxed likewise, but on a k-mesh and with its symmetry kept. That widened the gap by 0.01 eV. The 4f electrons of Dy are held in the core, so any band edge, level or trapping that they would bring is left out.", "At each structure's end our DFT code searched for a lower electronic state, with the net spin free. The atoms were held in that search, so it can miss a state that is lower only once they have moved. For the states that count it found none more than 0.03 eV lower.", "With r²SCAN, VASP also relaxed the states that are stable or nearly so in a larger supercell, of 160 atoms whose images lie 15.0 Å apart, and corrected them likewise. That changed their energies by +0.05 eV at +2, +0.01 eV at +1, +0.04 eV at 0, +0.05 eV at −1 and +0.10 eV at −2. HSE06 wasn't run in that cell, and its energies at those charges are given the same changes. Any other charge takes the change of the nearest one that was repeated.", "As the Fermi level rises through the gap, the defect's charge goes from +2 to +1, then 0, then −1. (+2/+1) lies 4.63 eV above the valence-band top and 0.83 eV below the conduction-band bottom. (+1/0) lies 4.74 eV above the valence-band top and 0.72 eV below the conduction-band bottom. (0/−1) lies 5.17 eV above the valence-band top and 0.29 eV below the conduction-band bottom.", "Counting from the valence-band top, the study from r²SCAN's energies, in HSE06's gap of 5.45 eV on r²SCAN's structure, has (+2/+1) at 4.60 eV; (+1/0) at 4.63 eV; (0/−1) at 5.13 eV.", "At a charge of +2, it has 6 O at 1.97 to 2.10 Å, where Dy had 6 O at 2.25 to 2.34 Å. At a charge of +1, with one unpaired electron and 70% of the atoms' spin on one Ta, it has 6 O at 2.00 to 2.22 Å, where Dy had 6 O at 2.25 to 2.34 Å. At a charge of 0, it has 5 O at 1.96 to 2.29 Å, where Dy had 6 O at 2.25 to 2.34 Å (of which 1 O is now 3.09 Å away), and lies 0.5 Å off the site. At a charge of −1, with one unpaired electron and 61% of the atoms' spin on one Ta, it has 5 O at 1.95 to 2.41 Å, where Dy had 6 O at 2.25 to 2.34 Å (of which 1 O is now 3.16 Å away), and lies 0.6 Å off the site.", "The defect's own relaxation in HSE06 gained 0.03 eV at +2, 0.02 eV at +1, 0.02 eV at 0, 0.03 eV at −1 and 0.03 eV at −2.", "At a charge of +1 the defect can capture a hole from the valence-band top, which frees 4.63 eV. The atoms then move, by 1.6 amu^½ Å in mass-weighted distance, and give 1.05 eV to phonons, so the emission peaks at 3.58 eV. Of that relaxation, 0.35 eV is the correction for the cell's size, mostly for the ions' polarisation beyond it. The motion and its forces are only those within the cell. By the forces that set off that motion, the phonons' mean energy is 73 meV, and so the Huang–Rhys factor is 14. That makes the band 0.65 eV wide at half its height in the cold, and 0.69 eV at 300 K. The two states' parabolas cross 3.0 eV up, which is the classical barrier to capture without light. Any error in HSE06's gap passes into these energies. Stiff modes rule the phonons' mean energy, so the Huang–Rhys factor is a lower bound. This isn't the light of a transition within Ta's own d or f shells, which wasn't calculated. This hybrid's light, as it's calculated here, wasn't checked against measurement.", "Where Ta has a partly filled d or f shell, its levels are less sure, since its starting structures and spins come from semilocal functionals, and a hybrid too can misplace such a shell.", "The charge +1 is stable by only 0.06 eV, which is within this method's error, so it may not be stable at all. HSE06 often makes so wide a gap too narrow, by a few tenths of an eV or, in the widest, by over 2 eV, so levels may lie further from one edge or both than is given, and one just inside the true gap may be missed."], "on DD-RSH-CAM": ["Our DFT code then relaxed the perfect cell and six of the defect's structures in DD-RSH-CAM, on the same lattice. The perfect cell's atoms hardly moved. The valence-band top and the gap of 6.73 eV are DD-RSH-CAM's by our DFT code for the crystal's own cell, whose atoms were relaxed likewise, but on a k-mesh and with its symmetry kept. That narrowed the gap by 0.01 eV. The 4f electrons of Dy are held in the core, so any band edge, level or trapping that they would bring is left out. DD-RSH-CAM's share of exact exchange falls from 100% at short range to 25% at long range, which is the inverse of the crystal's electronic permittivity, and is half way between at 0.3 Å.", "At each structure's end our DFT code searched for a lower electronic state, with the net spin free. The atoms were held in that search, so it can miss a state that is lower only once they have moved. For the states that count it found none more than 0.03 eV lower.", "With r²SCAN, VASP also relaxed the states that are stable or nearly so in a larger supercell, of 160 atoms whose images lie 15.0 Å apart, and corrected them likewise. That changed their energies by +0.05 eV at +2, +0.01 eV at +1, +0.04 eV at 0, +0.05 eV at −1 and +0.10 eV at −2. DD-RSH-CAM wasn't run in that cell, and its energies at those charges are given the same changes. Any other charge takes the change of the nearest one that was repeated.", "As the Fermi level rises through the gap, the defect's charge goes from +2 to +1, then 0, then −1. (+2/+1) lies 5.57 eV above the valence-band top and 1.16 eV below the conduction-band bottom. (+1/0) lies 5.76 eV above the valence-band top and 0.97 eV below the conduction-band bottom. (0/−1) lies 6.16 eV above the valence-band top and 0.57 eV below the conduction-band bottom.", "Counting from the valence-band top, the study from r²SCAN's energies, in HSE06's gap of 5.5 eV, has (+2/+1) at 4.60 eV; (+1/0) at 4.63 eV; (0/−1) at 5.13 eV. That puts (+2/+1) 0.85 eV, (+1/0) 0.82 eV and (0/−1) 0.33 eV below HSE06's conduction-band bottom.", "At a charge of +2, it has 6 O at 1.96 to 2.09 Å, where Dy had 6 O at 2.25 to 2.34 Å. At a charge of +1, with one unpaired electron and 72% of the atoms' spin on one Ta, it has 6 O at 1.99 to 2.21 Å, where Dy had 6 O at 2.25 to 2.34 Å. At a charge of 0, it has 5 O at 1.95 to 2.28 Å, where Dy had 6 O at 2.25 to 2.34 Å (of which 1 O is now 3.11 Å away), and lies 0.5 Å off the site. At a charge of −1, with one unpaired electron and 66% of the atoms' spin on one Ta, it has 5 O at 1.94 to 2.40 Å, where Dy had 6 O at 2.25 to 2.34 Å (of which 1 O is now 3.16 Å away), and lies 0.6 Å off the site.", "The defect's own relaxation in DD-RSH-CAM gained 0.08 eV at +2, 0.03 eV at +1, 0.04 eV at 0, 0.05 eV at −1 and 0.04 eV at −2.", "At a charge of +1 the defect can capture a hole from the valence-band top, which frees 5.57 eV. The atoms then move, by 1.6 amu^½ Å in mass-weighted distance, and give 1.15 eV to phonons, so the emission peaks at 4.42 eV. Of that relaxation, 0.36 eV is the correction for the cell's size, mostly for the ions' polarisation beyond it. The motion and its forces are only those within the cell. By the forces that set off that motion, the phonons' mean energy is 75 meV, and so the Huang–Rhys factor is 15. That makes the band 0.69 eV wide at half its height in the cold, and 0.73 eV at 300 K. The two states' parabolas cross 4.3 eV up, which is the classical barrier to capture without light. Any error in DD-RSH-CAM's gap passes into these energies. Stiff modes rule the phonons' mean energy, so the Huang–Rhys factor is a lower bound. This isn't the light of a transition within Ta's own d or f shells, which wasn't calculated. This hybrid's light, as it's calculated here, wasn't checked against measurement.", "Where Ta has a partly filled d or f shell, its levels are less sure, since its starting structures and spins come from semilocal functionals, and a hybrid too can misplace such a shell.", "The charge +1 is stable by only 0.09 eV, which is within this method's error, so it may not be stable at all. In our tests on oxides of Zn, Cd or main-group metals, DD-RSH-CAM's gap was usually wider than the measured one, in nine of them by 0.7 eV on average. So this gap may be too wide, and levels may lie nearer one edge or both than is given."]}, "run_times": ["HSE06 single point, with a search for lower states, in our DFT code, 2 runs (80 atoms): 390 to 445 s each on 8 vCPUs (AMD EPYC, Intel Xeon).", "HSE06 relaxation, with a search for lower states, in our DFT code, 7 runs (80 atoms): 262 to 3,110 s each on 8 vCPUs (AMD EPYC, Intel Xeon).", "HSE06 band edges of the host in our DFT code (40 atoms): 62 s on 16 vCPUs (AMD EPYC).", "HSE06 relaxation of the host's own cell in our DFT code (40 atoms): 125 s on 8 vCPUs (AMD EPYC).", "HSE06 band edges of the host in our DFT code (40 atoms): 200 s on 8 vCPUs (Intel Xeon).", "DD-RSH-CAM single point, with a search for lower states, in our DFT code, 2 runs (80 atoms): 574 to 612 s each on 8 vCPUs (AMD EPYC, Intel Xeon).", "DD-RSH-CAM relaxation, with a search for lower states, in our DFT code, 7 runs (80 atoms): 232 to 4,331 s each on 8 vCPUs (AMD EPYC, Intel Xeon).", "DD-RSH-CAM band edges of the host in our DFT code (40 atoms): 78 s on 16 vCPUs (AMD EPYC).", "DD-RSH-CAM relaxation of the host's own cell in our DFT code (40 atoms): 244 s on 8 vCPUs (AMD EPYC).", "DD-RSH-CAM band edges of the host in our DFT code (40 atoms): 572 s on 8 vCPUs (Intel Xeon).", "HSE06 single point of a reference in our DFT code, 2 runs (1 to 2 atoms): 27 to 31 s each on 8 vCPUs (AMD EPYC).", "r²SCAN single point, with a search for lower states, in our DFT code, 5 runs (80 atoms): 59 to 186 s each on 8 vCPUs (AMD EPYC, Intel Xeon).", "r²SCAN single point of a reference in our DFT code, 2 runs (1 to 2 atoms): 4 s each on 8 vCPUs (AMD EPYC).", "G₀W₀ of the host in our DFT code (40 atoms): 27 s on 16 vCPUs (Intel Xeon).", "G₀W₀ of a doped supercell in our DFT code, 2 runs (80 atoms): 344 to 508 s each on 16 vCPUs (AMD EPYC, Intel Xeon)."]}